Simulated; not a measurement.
{"material": "amorphous SiO₂/largely crystalline HfO₂ with an oxide layer of 75% Ge and 25% Y", "family": "dipole layers between amorphous silica and largely crystalline hafnia", "design": {"dopant": "Ge", "codopant": "Y", "share": 25}, "added_cations_1e14_per_cm2": {"Ge": 5.44, "Y": 1.81}, "method": "Learned potentials made this structure. NEP89 quenched the two films, and PET-MAD relaxed them, and then, with every mass set to 25 u, melted the middle of the stack at 5000 K, held it at 3200 K for 4.5 ps, cooled it to 1400 K in 9 ps and then to 100 K, and relaxed it. r²SCAN at 500 eV (PAW, Γ point, dipole correction) then relaxed it for up to 12 steps, towards 0.12 eV/Å. Atoms tagged 0 stayed where the potentials put them, and those tagged 2 moved as one body. The undoped stacks' and crystalline oxides' values were calculated beforehand in the DFT code, with the same PAW files. A threshold shift is the vacuum step of a blank, which is the same stack with a layer of HfO₂, less this stack's.", "check_against_measurements": "This method missed its check: for six elements, differences between mean shifts were 0.32 V off, where 0.25 was allowed and predicting no change gives 0.44. That supports a large change's direction, and not its size. The other quantities are unchecked. No measured shift was compared for Ge. Measured with Y alone, in other stacks: −0.14 V for 0.1 nm of its oxide, and −0.22 V for 0.7 nm (Zheng et al., IEEE Transactions on Electron Devices, 2022).", "limits": "There is no silicon channel, gate metal or fixed charge, and the layer was put at the interface by hand. The potentials have no explicit long-range electrostatics. PET-MAD's energies favour large dipoles more than r²SCAN's do, so it probably exaggerates differences between layers. The slab's free faces can set its gap. The melt's height is fixed by an assumed volume for each oxide, which the added thickness mostly repeats.", "note": "This is one small glass. Its step scatters from glass to glass by 0.6 to 1.2 V, depending on the layer, so only the mean of many is a prediction. A state's shares are as the DFT code divides it among the atoms, and another division would give other shares.", "zero_of_the_shifts": "The blank only adds HfO₂ to HfO₂, which should shift nothing, yet its vacuum step lies 0.26 ± 0.05 V from that of the stack with no layer, for an unknown cause. So the zero of these shifts is unsure by about that much, and those from the blank were mostly more negative than the measured ones. This layer's mean shift is negative from the blank and positive from the stack with no layer, so the calculation doesn't show which way it moves a threshold.", "threshold_shift_of_all_cells_V": {"mean": -0.084, "standard_error": 0.071, "cells": 126, "mean_from_the_stack_with_no_layer": 0.177}, "r2SCAN": {"vacuum_step_hafnia_less_silica_eV": -1.738, "slab_gap_eV": 4.109, "highest_filled_state_shares": {"Si": 0.0, "O": 0.94, "Hf": 0.04, "Y": 0.02, "Ge": 0.0}, "lowest_empty_state_shares": {"Si": 0.01, "O": 0.52, "Hf": 0.41, "Y": 0.01, "Ge": 0.05}, "threshold_shift_V": 0.198, "largest_force_left_eV_per_angstrom": 0.082, "dopants": {"Ge": {"effective_coordination_number": 4.12, "oxygen_bond_angstrom": 1.765, "share_of_its_oxygens_on_Si": 0.5, "share_of_its_oxygens_on_Hf": 0.5}, "Y": {"effective_coordination_number": 4.04, "oxygen_bond_angstrom": 2.182, "share_of_its_oxygens_on_Si": 0.6, "share_of_its_oxygens_on_Hf": 0.5}}, "Si_O_Si_bridges": 39, "oxygens_on_one_Si": 18, "O_O_bonds": 0}, "structure_from_the_learned_potentials": {"cell_angstrom": [10.5, 10.5, 30.0], "elements": "Si O Si O O O O Si Si Si O Si Si O O O O O Si O O O Si Si O O Si O O Si Si O Si O O O O O Si O O Si O O O O O Si Si O O O O Si Si O O O O O O Si Si O O O O Si O Si O O O Hf Hf O Hf Hf O Hf Hf O O O O O O O O O Hf Hf Hf O O O O O O O Hf Hf Hf Hf O O O O Hf O O O Hf O O Hf O O O O O Hf O O O O O Hf O O O O Hf O Hf Hf Hf Hf O O O O O Hf O Y O Ge O O O Ge O O O O Ge Y O O Ge O O O Ge Ge O", "tags": "11111001000011011001110101010110000100111000010100101100000111001011101122211121121121111122211112121112121211111212221211212212111211111211122111111111111111111111111", "positions_angstrom": [[6.373, 6.988, 9.958], [1.026, 7.833, 10.908], [0.616, 3.83, 10.82], [3.232, 9.216, 11.369], [4.7, 7.165, 13.21], [4.228, 0.771, 6.358], [3.615, 0.023, 8.712], [10.44, 6.732, 10.477], [8.544, 1.323, 6.473], [1.654, 8.799, 6.978], [7.317, 7.693, 6.455], [6.32, 3.353, 6.51], [6.075, 6.376, 12.863], [7.115, 3.347, 10.519], [10.498, 6.438, 8.899], [6.28, 5.986, 11.293], [9.684, 3.09, 10.642], [3.289, 8.769, 6.809], [4.272, 9.977, 7.327], [6.633, 8.434, 10.556], [2.159, 2.744, 14.752], [7.333, 7.35, 13.223], [1.027, 1.058, 6.189], [5.806, 3.047, 9.58], [3.034, 5.487, 8.374], [7.128, 0.546, 9.893], [7.544, 6.204, 7.097], [9.0, 7.22, 11.059], [8.376, 9.32, 8.338], [4.397, 2.152, 12.041], [5.851, 1.731, 14.586], [3.107, 3.1, 7.484], [0.102, 6.146, 7.319], [7.594, 2.522, 5.925], [7.888, 10.376, 6.058], [5.232, 3.057, 15.248], [9.104, 5.886, 6.79], [1.35, 9.315, 8.519], [2.281, 0.006, 11.723], [9.754, 0.077, 10.325], [0.316, 5.355, 11.22], [2.081, 4.222, 8.019], [1.308, 1.248, 7.794], [0.946, 4.78, 7.012], [2.177, 1.953, 5.411], [1.287, 3.171, 12.139], [8.712, 1.345, 8.118], [5.649, 4.641, 15.384], [7.343, 9.203, 7.058], [6.665, 4.953, 6.517], [5.723, 1.736, 12.926], [1.139, 9.95, 5.931], [6.872, 4.914, 16.383], [3.979, 5.722, 9.645], [8.544, 0.18, 9.242], [5.803, 9.532, 7.45], [6.145, 2.661, 7.988], [0.892, 7.412, 6.669], [7.179, 6.339, 8.676], [3.316, 1.012, 12.455], [1.444, 3.705, 9.441], [8.326, 2.96, 11.496], [2.012, 0.276, 8.906], [4.918, 3.121, 5.673], [3.166, 6.102, 11.034], [10.025, 1.533, 5.829], [1.811, 0.798, 10.395], [8.712, 7.842, 12.547], [4.864, 4.358, 9.684], [3.613, 2.255, 6.184], [4.864, 7.018, 9.335], [8.506, 9.498, 12.498], [2.176, 9.601, 22.74], [9.182, 7.93, 23.871], [0.443, 5.493, 22.262], [0.525, 6.198, 20.346], [9.224, 2.648, 21.751], [9.797, 3.414, 17.858], [9.191, 4.504, 22.768], [6.922, 4.834, 18.38], [5.74, 7.567, 19.988], [7.432, 6.685, 23.998], [5.704, 1.505, 19.752], [7.695, 1.018, 21.377], [5.68, 1.538, 23.445], [2.144, 9.786, 19.405], [2.117, 7.026, 18.356], [2.177, 1.804, 19.705], [3.901, 6.35, 20.327], [4.3, 5.416, 15.936], [3.923, 0.202, 23.278], [7.424, 0.202, 23.289], [5.679, 7.938, 23.864], [1.374, 7.188, 15.809], [3.914, 1.08, 21.496], [10.002, 1.318, 13.856], [3.919, 3.608, 21.228], [3.934, 9.124, 24.581], [8.465, 3.707, 12.98], [9.182, 1.534, 23.461], [0.518, 0.515, 19.411], [0.864, 1.546, 15.531], [3.88, 0.474, 19.429], [3.942, 5.496, 22.261], [4.651, 9.174, 19.889], [2.181, 1.538, 23.443], [7.32, 6.041, 20.335], [2.171, 7.031, 22.064], [8.404, 8.994, 17.388], [1.6, 10.306, 15.278], [5.636, 6.54, 18.293], [7.656, 8.272, 19.252], [2.199, 2.596, 21.652], [5.693, 4.51, 22.758], [9.537, 2.249, 19.661], [0.421, 0.2, 23.288], [5.673, 7.03, 22.058], [3.932, 6.683, 24.001], [4.161, 0.368, 17.483], [0.428, 9.12, 24.589], [2.337, 5.414, 13.858], [7.656, 1.389, 19.302], [7.422, 9.123, 24.589], [9.765, 7.342, 17.798], [2.192, 4.508, 22.759], [0.433, 6.679, 24.008], [7.422, 3.493, 21.139], [7.447, 5.494, 22.26], [0.467, 3.585, 21.319], [5.258, 3.97, 18.814], [9.0, 5.055, 18.777], [5.681, 9.603, 22.729], [0.603, 8.687, 14.677], [0.009, 8.732, 20.045], [3.399, 6.899, 14.755], [9.186, 7.011, 19.858], [5.615, 2.588, 21.625], [2.178, 7.933, 23.869], [4.119, 8.38, 15.893], [9.696, 3.075, 15.731], [0.378, 0.96, 21.418], [9.185, 7.027, 22.063], [9.176, 9.597, 22.743], [1.836, 7.878, 20.164], [9.557, 9.237, 15.813], [6.412, 10.212, 11.582], [6.066, 5.109, 13.88], [0.765, 6.518, 17.328], [0.842, 4.782, 17.426], [3.912, 3.587, 12.514], [8.949, 0.055, 18.483], [8.787, 2.565, 14.3], [2.226, 7.974, 13.428], [6.595, 9.499, 16.882], [8.247, 1.412, 12.051], [0.533, 1.666, 17.559], [2.379, 3.796, 13.382], [3.793, 5.364, 18.316], [9.962, 7.598, 13.477], [5.159, 0.327, 14.916], [4.945, 9.82, 16.352], [0.863, 10.191, 12.526], [7.771, 2.87, 17.961], [7.428, 1.689, 14.924], [9.691, 0.298, 12.106], [2.553, 7.604, 11.726], [4.917, 1.959, 10.508]]}, "structure_after_r2SCAN": {"cell_angstrom": [10.5, 10.5, 30.0], "elements": "Si O Si O O O O Si Si Si O Si Si O O O O O Si O O O Si Si O O Si O O Si Si O Si O O O O O Si O O Si O O O O O Si Si O O O O Si Si O O O O O O Si Si O O O O Si O Si O O O Hf Hf O Hf Hf O Hf Hf O O O O O O O O O Hf Hf Hf O O O O O O O Hf Hf Hf Hf O O O O Hf O O O Hf O O Hf O O O O O Hf O O O O O Hf O O O O Hf O Hf Hf Hf Hf O O O O O Hf O Y O Ge O O O Ge O O O O Ge Y O O Ge O O O Ge Ge O", "tags": "11111001000011011001110101010110000100111000010100101100000111001011101122211121121121111122211112121112121211111212221211212212111211111211122111111111111111111111111", "positions_angstrom": [[6.406, 6.962, 9.967], [1.105, 7.768, 10.863], [0.63, 3.782, 10.803], [3.309, 9.166, 11.272], [4.888, 7.03, 13.165], [4.228, 0.771, 6.358], [3.615, 0.023, 8.712], [10.486, 6.691, 10.472], [8.544, 1.323, 6.473], [1.654, 8.799, 6.978], [7.317, 7.693, 6.455], [6.32, 3.353, 6.51], [6.243, 6.233, 12.814], [7.14, 3.276, 10.519], [10.498, 6.438, 8.899], [6.424, 5.904, 11.24], [9.719, 3.018, 10.577], [3.289, 8.769, 6.809], [4.272, 9.977, 7.327], [6.679, 8.382, 10.609], [2.321, 2.612, 14.669], [7.494, 7.181, 13.25], [1.027, 1.058, 6.189], [5.828, 3.024, 9.57], [3.034, 5.487, 8.374], [7.14, 0.509, 9.926], [7.544, 6.204, 7.097], [9.064, 7.209, 11.047], [8.376, 9.32, 8.338], [4.444, 2.088, 11.978], [6.008, 1.587, 14.466], [3.107, 3.1, 7.484], [0.102, 6.146, 7.319], [7.594, 2.522, 5.925], [7.888, 10.376, 6.058], [5.355, 2.87, 15.174], [9.104, 5.886, 6.79], [1.35, 9.315, 8.519], [2.355, -0.066, 11.677], [9.776, 0.023, 10.306], [0.317, 5.301, 11.209], [2.081, 4.222, 8.019], [1.308, 1.248, 7.794], [0.946, 4.78, 7.012], [2.177, 1.953, 5.411], [1.314, 3.129, 12.117], [8.712, 1.345, 8.118], [5.832, 4.442, 15.252], [7.343, 9.203, 7.058], [6.665, 4.953, 6.517], [5.799, 1.679, 12.823], [1.139, 9.95, 5.931], [7.106, 4.662, 16.198], [4.014, 5.689, 9.622], [8.544, 0.18, 9.242], [5.803, 9.532, 7.45], [6.145, 2.661, 7.988], [0.892, 7.412, 6.669], [7.179, 6.339, 8.676], [3.385, 0.938, 12.418], [1.475, 3.682, 9.435], [8.378, 2.875, 11.457], [2.012, 0.276, 8.906], [4.918, 3.121, 5.673], [3.222, 6.016, 11.028], [10.025, 1.533, 5.829], [1.827, 0.779, 10.403], [8.829, 7.758, 12.561], [4.922, 4.356, 9.647], [3.613, 2.255, 6.184], [4.881, 7.012, 9.376], [8.602, 9.411, 12.541], [2.515, 9.354, 22.546], [9.521, 7.683, 23.677], [0.782, 5.246, 22.068], [0.85, 5.969, 20.152], [9.567, 2.402, 21.567], [10.116, 3.231, 17.709], [9.53, 4.256, 22.574], [7.217, 4.609, 18.198], [6.061, 7.329, 19.797], [7.772, 6.438, 23.804], [6.027, 1.275, 19.58], [8.025, 0.777, 21.199], [6.019, 1.29, 23.251], [2.464, 9.564, 19.218], [2.436, 6.807, 18.177], [2.506, 1.577, 19.517], [4.226, 6.113, 20.143], [4.522, 5.258, 15.821], [4.262, -0.045, 23.084], [7.763, -0.046, 23.095], [6.018, 7.691, 23.67], [1.623, 7.127, 15.69], [4.245, 0.845, 21.311], [10.147, 1.213, 13.731], [4.255, 3.369, 21.035], [4.274, 8.877, 24.387], [8.598, 3.633, 12.924], [9.522, 1.286, 23.267], [0.831, 0.288, 19.226], [1.06, 1.351, 15.385], [4.198, 0.242, 19.25], [4.282, 5.249, 22.067], [4.96, 8.932, 19.698], [2.52, 1.29, 23.249], [7.643, 5.804, 20.148], [2.51, 6.784, 21.87], [8.702, 8.818, 17.226], [1.915, 10.186, 15.08], [5.942, 6.298, 18.111], [7.964, 8.061, 19.088], [2.539, 2.353, 21.466], [6.032, 4.263, 22.564], [9.865, 2.033, 19.495], [0.761, -0.048, 23.094], [6.012, 6.783, 21.864], [4.271, 6.436, 23.807], [4.506, 0.216, 17.31], [0.767, 8.872, 24.395], [2.426, 5.308, 13.871], [7.972, 1.185, 19.133], [7.761, 8.876, 24.395], [10.064, 7.17, 17.603], [2.531, 4.26, 22.565], [0.772, 6.432, 23.814], [7.761, 3.245, 20.93], [7.786, 5.247, 22.066], [0.809, 3.346, 21.133], [5.57, 3.731, 18.636], [9.306, 4.886, 18.557], [6.02, 9.356, 22.535], [0.84, 8.596, 14.539], [0.343, 8.5, 19.856], [3.601, 6.759, 14.675], [9.509, 6.801, 19.673], [5.949, 2.345, 21.439], [2.518, 7.686, 23.675], [4.379, 8.204, 15.816], [9.907, 2.936, 15.618], [0.713, 0.721, 21.23], [9.524, 6.78, 21.869], [9.515, 9.35, 22.549], [2.182, 7.656, 19.978], [9.859, 9.262, 15.704], [6.516, 10.143, 11.649], [6.212, 4.901, 13.742], [1.062, 6.338, 17.156], [1.152, 4.603, 17.231], [3.967, 3.524, 12.449], [9.267, -0.159, 18.344], [8.95, 2.478, 14.214], [2.437, 7.862, 13.342], [6.897, 9.328, 16.713], [8.319, 1.336, 12.036], [0.821, 1.472, 17.396], [2.45, 3.715, 13.332], [4.077, 5.103, 18.153], [10.108, 7.488, 13.445], [5.43, 0.109, 14.714], [5.245, 9.635, 16.186], [0.953, 10.034, 12.465], [8.099, 2.671, 17.812], [7.586, 1.582, 14.796], [9.774, 0.212, 12.085], [2.645, 7.555, 11.63], [4.904, 1.943, 10.433]]}, "run_times": ["melt and quench of 2 cells with the learned potential PET-MAD, 64 runs (167 atoms): 2,322 to 6,673 s each on 4 vCPUs (AMD EPYC, Intel Xeon).", "r²SCAN relaxation, 127 runs (167 atoms): 107 to 737 s each on 16 vCPUs (AMD EPYC, Intel Xeon).", "HSE06 single point, 4 runs (167 atoms): 471 to 529 s each on 16 vCPUs (AMD EPYC)."]}